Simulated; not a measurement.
{"formula": "SmRhBi", "space_group": "Pnma", "property": "orbital make-up of the electronic states", "method": {"name": "r²SCAN, with Löwdin's projections of the states", "program": "our DFT code", "known_error": "In our tests on 61 crystals, our DFT code and VASP agreed within 0.05 eV on a centre and 1 point on a share nine times in ten, but another choice of orbitals often changes a share by 10 to 60% of itself, and typically moves a centre by 0.1 eV, or by 0.3 for an early metal's d and 0.7 for a metal's p."}, "notes": ["Our DFT code projects the states on free atoms' orbitals, made orthogonal by Löwdin's method, and our own script averages over energy, so counts and shares are approximate.", "A shell's centre is the mean energy of the middle 80% of its filled states, over all its element's atoms, and its marks are the means around their 10% and 90% points. Its count includes its share of the bonds, so a formally empty shell has one too.", "Energies are from the Fermi level, and states are counted down to −12 eV, or −17 for Sm 5d, Bi 6s and Bi 6p. A shell may have gaps between its marks, so its centre is a mean and needn't be a level. Weight in a distant band can pull a mark far out, and the centre too.", "Densities of states are of both spins, and are converged to about 5%, except beside narrow peaks and in dips. Those at the Fermi level are averaged over about 0.1 eV, so beside a steep edge they take in its tail.", "The rest of the states lies in shells that aren't named, such as most elements' outer s, or in no orbital, as between the atoms. Most metals' empty p shells aren't projected on, so their neighbours' counts and shares take in part of that weight.", "The d shell of Sm is wide enough to take in part of the neighbours' states, so its weight in the filled states and at the Fermi level can be too high.", "These states are calculated without spin–orbit coupling, which would split Bi 6p.", "The remaining notes are on the crystal's structure and ground state.", "A real form can lie above another if it is made at high pressure or temperature. DFT can also misrank two forms, as r²SCAN puts rutile above anatase, and hcp Co above bcc.", "Sm is calculated as trivalent, with its 4f electrons held in the core, so their moment and levels are left out. Its PAW file is pslibrary's, regenerated with an added f projector that was set by agreement with VASP.", "The ground state's values with spin–orbit coupling are our DFT code's without it, plus the changes that VASP finds in r²SCAN, since our DFT code can't add it with our PAW files that hold 4f electrons in the core."], "caution": "The crystal's structure or ground state is in some doubt; see the notes after the results.", "structure": {"cell": {"a": 7.37, "b": 4.703, "c": 8.011}, "sites": [["Sm", "4c", 0.0124, 0.25, 0.1995], ["Rh", "4c", 0.2959, 0.25, 0.9196], ["Bi", "4c", 0.1876, 0.25, 0.591]], "relaxed_in": "r²SCAN", "starting_structure": "a calculated one from the Materials Project"}, "values": {"filled_shells": {"Sm 5d": {"electrons_per_atom": 2.1, "centre_eV": -2.29, "lower_mark_eV": null, "upper_mark_eV": -0.4}, "Rh 4d": {"electrons_per_atom": 8.5, "centre_eV": -2.12, "lower_mark_eV": -3.8, "upper_mark_eV": -0.9}, "Bi 6s": {"electrons_per_atom": 1.6, "centre_eV": -11.46, "lower_mark_eV": -11.9, "upper_mark_eV": -9.0}, "Bi 6p": {"electrons_per_atom": 3.4, "centre_eV": -3.28, "lower_mark_eV": -4.8, "upper_mark_eV": -0.7}}, "states_at_the_fermi_level_per_eV_per_atom": 0.55, "mean_states_per_eV_per_atom_in_ranges_from_the_fermi_level": {"−1.5 to 0 eV": 0.8, "−0.3 to 0 eV": 0.68, "0 to 0.3 eV": 0.47, "0 to 1.5 eV": 0.48}, "shares_at_the_fermi_level_percent": {"Rh 4d": 37, "Sm 5d": 31, "Bi 6p": 23, "Bi 6s": 2, "the rest": 7}, "states_at_the_fermi_level_per_eV_per_atom_of_its_element": {"Sm 5d": 0.52, "Rh 4d": 0.62, "Bi 6s": 0.03, "Bi 6p": 0.38}}, "ground_state": {"method": "r²SCAN", "program": "our DFT code", "energy_above_hull_meV_per_atom": 18, "magnetic_order_without_4f_moments": "none"}, "notes_on_the_results": {"notes": ["Part of Sm 5d lies far down, among the s bands, which pull its lower mark down to −6.8 eV, so that isn't given as a value.", "Within 1.5 eV of the Fermi level the density of states, per eV and atom and averaged over about 0.1 eV, is highest (1.13) at the lower end of that range. Within 1.5 eV of the Fermi level it is lowest (0.23) at +0.70 eV.", "The remaining notes are on the crystal's structure and ground state.", "The crystal lies 18 meV per atom above another structure of this formula, one from our own calculations in space group F-43m."]}, "run_times": {"this_property": ["Our DFT code, r²SCAN single point with density of states (12 atoms, 200 k-points, 1,008-point k-mesh for the density of states): 45 s on 16 vCPUs (AMD EPYC)."]}}